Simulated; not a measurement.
{"formula": "Ti5AgSb3", "space_group": "P6_3/mcm", "property": "Mössbauer parameters", "of": {"nucleus": "121Sb"}, "method": {"name": "r²SCAN", "program": "dft", "known_error": "In our tests its isomer shifts missed 16 measured ones by 0.5 mm/s on average, and its quadrupole couplings missed 83 measured ones of various elements, three of them Sb's, by 10% in the median."}, "notes": ["The parameters are for atoms at rest. Velocities are for the γ ray of 37.13 keV. The coupling is eQVzz, for the ground level's tabulated quadrupole moment Q of −543 mb (Stone, IAEA, INDC(NDS)-0833, 2021).", "The hyperfine field rests on the calculated magnetic order, leaves out its orbital and dipolar parts, and isn't given as a value. At Sb in Pd₂MnSb it was 15% too large (Phys. Rev. C 13, OSTI 7362589).", "The isomer shift is against InSb, from the density at the nucleus by a straight line that is fitted to the measured shifts of 16 sites. In our tests that line put InSb itself at +0.47 mm/s, and not at zero. How well it ranks similar crystals hasn't been tested.", "Spin–orbit coupling is left out, which can move the gradients at and beside Sb. In our tests it moved some heavy elements' by next to nothing, and Bi's in Bi₂Se₃ by over half.", "The gradients are those of the magnetic state, whose order, uneven filling of the orbitals or slight distortion can give a site a gradient or an asymmetry that the structure's symmetry forbids.", "A range runs over a site's atoms, which the magnetic state makes differ."], "caution": "The crystal's structure or ground state is in some doubt; see the notes after the results.", "structure": {"cell": {"a": 8.253, "c": 5.588}, "sites": [["Ti", "4d", "1/3", "2/3", 0], ["Ti", "6g", 0.2863, 0, 0.25], ["Ag", "2b", 0, 0, 0], ["Sb", "6g", 0.623, 0, 0.25]], "relaxed_in": "r²SCAN", "starting_structure": "a guess, made by putting other elements into another crystal's structure, and relaxing or resizing it with learned potentials"}, "values": {"sites": {"Sb": {"isomer_shift_mm_per_s": {"from": 1.94, "to": 1.95}, "quadrupole_coupling_mm_per_s": {"from": -1.8, "to": -1.59}, "Vzz_1e21_V_per_m2": {"from": 3.62, "to": 4.11}, "asymmetry": {"from": 0.24, "to": 0.27}, "Vzz_axis": "along c", "contact_hyperfine_field_T": null}}}, "ground_state": {"method": "r²SCAN", "program": "dft", "energy_above_hull_meV_per_atom": 24, "magnetic_order": "ferrimagnetic", "kind_of_order_is_decided_in_this_method": false}, "notes_on_the_results": {"notes": ["At Sb the calculation gives a contact hyperfine field of −5.6 to +4.0 T, counted as positive along the crystal's net spin moment.", "By Löwdin's projections, Sb's valence shell holds 1.55 s and 3.85 p electrons, of which the p orbital along the axis of Vzz holds 1.26 electrons, and the two across it 1.30 each on average. These counts move charge from anions to cations, so they compare only between sites with like neighbours, and to about 0.03 electron. In our tests an imbalance of under 0.2 electron followed the gradient poorly. In a few test crystals an s electron was worth about −19 mm/s of shift, and a p electron +1.", "The remaining notes are on the crystal's structure and ground state.", "The magnetic order is undecided, since the lowest states are too close to rank with confidence. Only some starts reach its moments, and DFT often gives such a metal moments that the real one lacks, so this one's may not be real.", "In its magnetic order, a distortion shifts atoms by up to 0.01 Å, which is averaged out in the structure that is given."]}, "run_times": {"this_property": ["r²SCAN single point with electric field gradients, 2 runs (18 atoms, spin-polarised): 1.7 min (288 k-points) and 2.0 min (576 k-points) on 16 vCPUs (Intel Xeon).", "r²SCAN single point (18 atoms, 288 k-points, spin-polarised): 86 s on 16 vCPUs (Intel Xeon).", "Together these used 83 vCPU-minutes."]}}